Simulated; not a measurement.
{"formula": "BaMgZn", "space_group": "C2/m", "property": "optical response and colour of a metal", "method": {"name": "r²SCAN", "program": "dft", "known_error": "In our tests on 21 metals, its reflectance near 633 nm missed the measured one by 4 percentage points in the median, but by 19 to 28 in copper, TiN and AuAl₂, and in an earlier test by 38 in VN."}, "notes": ["The spectrum is that of independent particles, without local fields or spin–orbit coupling. The free electrons' damping isn't calculated, but taken as 0.1 eV. The transitions between bands are smeared by 0.1 eV, and their lifetimes, which would smooth peaks and dips, are left out.", "A reflectance is a flat surface's at normal incidence, and the colour is that of its mirror reflection in daylight. They and ε are means over polarisations. The film is free-standing and has that mean ε, and the sunlight is AM1.5G. The sphere is far smaller than the wavelength, and a value for a range is a mean over photon energy. The dip is the lowest clear local minimum from 390 to 750 nm, and its place is only rough.", "The lowest plasmon is taken as the first energy at which ε₁ rises through zero with an ε₂ under 2, or under 5 if that zero is sharp. The strongest peak of energy loss can lie far higher. Over 8 eV ε₁ often grazes zero, so the plasmon can be many eV wide, and another zero could have counted. Its energy hasn't been tested against measurement."], "values": {"unscreened_plasma_energy_of_free_electrons_eV": 3.31, "least_unscreened_plasma_energy_over_polarisations_eV": 2.4, "polarisation_of_plasmon_and_onset": "in the direction in which the crystal conducts best", "lowest_plasmon_eV": 9.0, "interband_onset_eV": null, "reflectance_percent": {"450 nm": 60, "550 nm": 49, "633 nm": 52, "650 nm": 53}, "permittivity_at_633_nm": {"ε1": -3.0, "ε2": 13}, "dip_in_reflectance": {"wavelength_nm": 560, "reflectance_percent": 49}, "interband_ε2": {"0.5 eV": 42, "0.75 eV": 30, "1 eV": 25, "1.25 eV": 22, "1.5 eV": 16, "2 eV": 13, "3 eV": 7.3, "5 eV": 2.6}, "plasmonic_quality_−ε1/ε2_at_633_nm": 0.23, "colour_CIELAB": {"L*": 77, "a*": 3, "b*": -8, "C*": 8}, "sunlight_absorbed_by_an_opaque_piece_percent": 42, "daylight_through_a_10_nm_film_percent": 32, "width_of_hyperbolic_range_eV": 0.0, "absorption_of_a_small_sphere_in_water_um2_per_um3": {"400 to 700 nm": 23, "700 to 1350 nm": 7.4}, "mean_interband_ε2_from_800_to_2500_nm": 26}, "structure": {"cell": {"a": 14.423, "b": 4.555, "c": 6.136, "beta": 107.23}, "sites": [["Ba", "4i", 0.1157, 0, 0.3251], ["Mg", "4i", 0.4038, 0, 0.2012], ["Zn", "4i", 0.2204, 0, 0.9028]], "relaxed_in": "r²SCAN", "starting_structure": "a calculated one from the Alexandria database"}, "ground_state": {"method": "r²SCAN", "program": "dft", "energy_above_hull_meV_per_atom": 30, "magnetic_order": "none"}, "notes_on_the_results": {"notes": ["The free electrons' plasma energy is 3.31 eV (4.0 along b, 3.3 perpendicular to the bc plane and 2.4 along c). The plasmon is given for light polarised in the direction in which the crystal conducts best. With the transitions between bands, the lowest plasmon lies at 9.00 eV, where that polarisation's ε₁ rises through zero and ε₂, with the free electrons' part, is 0.33.", "For light polarised in the direction in which the crystal conducts best, the ε₂ of the transitions between bands is already over 1 at 0.3 eV, the lowest energy that is looked at, so no onset is given. A clear window, in which it stays under 1 just above the plasmon, is looked for only where the plasmon lies under 5 eV.", "At 633 nm, by axis, ε is −4.7 + 15i at 50° from a, −4.6 + 12i along b and 0.36 + 12i at 33° from c. Depending on the polarisation, the reflectance runs from 45 to 56%, a contrast of 11 points.", "The absorption of a small sphere of it in water has no strong, clear peak between 0.5 and 5 eV, but rises to 175 μm² per μm³ by 5 eV. The sphere's plasmon needs ε₁ near −3.5 and a small ε₂.", "From 0.46 eV to 1.26 eV, ε₁ is negative for one polarisation and positive for another, and that is the widest of several such stretches. But to count as hyperbolic it has to be larger in size than ε₂ in both, and no such range is 0.05 eV wide. Within that stretch it comes nearest at 0.72 eV, where ε is −29 + 36i along b and 8.0 + 32i at 7° from c."]}, "run_times": {"this_property": ["r²SCAN single point with independent-particle optics (6 atoms, 360 k-points, 62 empty bands, k·p interpolation between the k-points): 21 min on 4 vCPUs (AMD EPYC)."]}}